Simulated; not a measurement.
{"formula": "MgFe2PaO6", "space_group": "R3", "property": "band gap", "method": {"name": "HSE06, without phonons or spin–orbit coupling, but for the values that name the coupling", "program": "dft", "known_error": "In our tests on 44 magnetic insulators of 3d metals, HSE06 missed the measured gap, mostly an edge of absorption, by 0.7 eV on average, and was usually too wide."}, "notes": ["The least direct gap is taken within one spin.", "That is with the moments along c, and is only an estimate, since a magnet's band edges may be other states in the two methods.", "Coordinates of k are in the reciprocal axes of the conventional cell.", "The remaining notes are on the crystal's structure and ground state.", "Few compounds of Pa have been made, so a missing competing phase is likelier than usual.", "r²SCAN+U can choose the wrong magnetic order, or give one to a crystal that really has none."], "caution": "The crystal's structure or ground state is in some doubt; see the notes after the results.", "values": {"band_gap_eV": 1.84, "gap_type": "between opposite spins", "valence_top_at": "zone-boundary point k = (0.5, 0, 0.5)", "conduction_bottom_at": "zone-boundary point k = (0, 0.5, 1)", "least_direct_gap_eV": 3.09, "least_direct_gap_at": "zone-boundary point k = (0.5, 0, 0.5)", "band_gap_with_spin_orbit_eV": 1.84, "sizes_of_the_largest_moments_within_atomic_spheres_μB": {"Fe": 3.95, "O": 0.1}}, "structure": {"cell": {"a": 5.377, "c": 13.996}, "sites": [["Mg", "3a", 0, 0, 0], ["Fe", "3a", 0, 0, 0.209], ["Fe", "3a", 0, 0, 0.7076], ["Pa", "3a", 0, 0, 0.4982], ["O", "9b", 0.0289, 0.6841, 0.27], ["O", "9b", 0.0517, 0.3682, 0.7716]], "relaxed_in": "r²SCAN+U (U = 2.5 eV on Fe)", "starting_structure": "a calculated one from the Alexandria database"}, "ground_state": {"method": "r²SCAN+U", "program": "dft", "energy_above_hull_meV_per_atom": 76, "band_gap_eV": 1.24, "band_gap_with_spin_orbit_eV": 1.24, "magnetic_order": "ferrimagnetic"}, "notes_on_the_results": {"notes": ["The valence top is in the majority spin, and the conduction bottom in the other.", "Spin–orbit coupling doesn't change the gap in r²SCAN+U on this structure, and so is taken not to change HSE06's.", "The remaining notes are on the crystal's structure and ground state.", "The lowest calculated mixture of competing phases rests on the fitted energy of Fe, with which that metal's compounds are usually off by 0.1 eV for each of its atoms, and seldom by over 0.3. Alloys and other metal-rich compounds of Fe are left out in r²SCAN+U, and one of them might lower the mixture."]}, "run_times": {"this_property": ["HSE06 single point (10 atoms, 4×4×4 k-mesh, spin-polarised): 30 s on 16 vCPUs (AMD EPYC)."]}}